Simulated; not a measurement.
{"material": "amorphous Ta₀.₈Hf₀.₂O₂.₀₆N₀.₂₃ on GaN", "family": "amorphous insulators on GaN and silicon carbide", "design": {"channel": "GaN", "host": "Ta", "guest": "Hf", "share": 0.2, "nitrogen": 0.1}, "what": "one periodic stack of amorphous Ta₀.₈Hf₀.₂O₂.₀₆N₀.₂₃ and GaN(0001), with two interfaces", "formula": "Ga120Hf6Ta24H18N128O69", "method": "Quenched from the melt with the learned potential PET-MAD, and partly relaxed in r²SCAN with the channel's inner planes held. The barriers use this stack's line-up, HSE06 edges for the channel, and dielectric-dependent PBE0 edges for the vibrating glass. The channel is two mirrored halves, whose backs are capped with hydrogen and face each other across a gap.", "check_against_measurements": {"summary": "Barriers for holes were compared with 18 photoemission values from three groups, mostly of simple oxides on GaN. A change of insulator within one group's values was 0.63 eV off, against 1.03 eV for predicting no change, but among the metal oxides alone it was hardly better than predicting no change. Barriers for electrons failed the same check (1.6 eV off, no better than no change), and oxynitrides, the interface's own dipole and the other properties are unchecked.", "properties": {"barrier for holes": {"bar": "missed, with an error in a change of 0.63 eV, where 0.5 was allowed and predicting no change gives 1.03", "least_change_taken_as_resolved": "0.65 eV"}}, "failed": {"barrier for electrons": "an error in a change of 1.63 eV, against a bar of 0.50 and 1.60 for predicting no change"}}, "known_limit": "Against 12 measured cases on GaN and SiC, ten of this method's conduction edges were within about 0.8 eV, as often high as low. MgO's was about 3 eV too low, and that of an oxide of Al and Ti 1.5 eV too high. So a change in the barrier for electrons between insulators was no better than predicting none.", "caveats": ["By our own rule, a cell is partly crystallised if its cations' strongest Bragg peak is over half a perfect crystal's. Glassy ones have 0.15 to 0.4 of it, and some lie between.", "The hybrid's gaps of these glasses can miss those of real films by about 2 eV either way. Silica's is 9.9 eV against a measured 8.9 (Afanas'ev and Stesmans, 2000), and MgO's barriers on GaN are 2.3 eV for holes and 0.1 for electrons, against a measured 1.2 and 2.8 (Supardan and colleagues, 2019)."], "against_photoemission": "This very pair wasn't compared. In the check's Ta₂O₅ on GaN, the insulator's conduction edge over the channel's valence edge is 0.78 eV above one group's measured value, and the barrier for holes is 0.44 eV above one group's measured value. Nitrogen moves the valence edge, and this design may miss by another amount.", "quench_ps": 13.8, "partly_crystallised": false, "strongest_bragg_peak_of_the_cations": 0.303, "barriers_ev": {"electrons": 0.973, "holes": 0.936}, "r2scan_gap_at_one_k_point_ev": 1.986, "largest_force_left_ev_angstrom": 0.035, "structure_from_learned_potential": {"lattice_angstrom": [[9.567, 5.524, 0.0], [-9.567, 5.524, 0.0], [0.0, 0.0, 46.226]], "sites_fractional": [["Ga", 0.0042, 0.5047, 0.6077], ["Ga", 0.1692, 0.8381, 0.6082], ["Ga", 0.0007, 0.0045, 0.6067], ["Ga", 0.1681, 0.3377, 0.6076], ["Ga", 0.3341, 0.6653, 0.6067], ["Ga", 0.3334, 0.1719, 0.6064], ["Ga", 0.5028, 0.5023, 0.6047], ["Ga", 0.6673, 0.8367, 0.6046], ["Ga", 0.5008, 0.0049, 0.6055], ["Ga", 0.6747, 0.3399, 0.6087], ["Ga", 0.837, 0.6716, 0.6059], ["Ga", 0.8373, 0.1736, 0.6083], ["N", 0.1716, 0.6736, 0.594], ["N", 0.3336, 0.005, 0.5932], ["N", 0.1673, 0.1696, 0.593], ["N", 0.3348, 0.5015, 0.5923], ["N", 0.4989, 0.8357, 0.5929], ["N", 0.5035, 0.3338, 0.5935], ["N", 0.6681, 0.6711, 0.5921], ["N", 0.8347, 0.0046, 0.593], ["N", 0.6693, 0.1704, 0.5937], ["N", 0.8384, 0.5056, 0.5923], ["N", 0.0049, 0.8399, 0.5937], ["N", 0.0028, 0.3356, 0.5928], ["Ga", 0.1668, 0.6673, 0.5513], ["Ga", 0.3328, 0.0004, 0.5508], ["Ga", 0.1668, 0.1673, 0.5508], ["Ga", 0.3329, 0.4998, 0.5505], ["Ga", 0.4994, 0.8333, 0.5505], ["Ga", 0.501, 0.3328, 0.551], ["Ga", 0.6671, 0.6672, 0.5502], ["Ga", 0.8341, 0.0015, 0.5507], ["Ga", 0.6678, 0.1679, 0.5512], ["Ga", 0.8341, 0.5003, 0.5509], ["Ga", 0.001, 0.8343, 0.551], ["Ga", 0.0003, 0.3335, 0.5511], ["N", 0.0, 0.5, 0.5369], ["N", 0.1667, 0.8333, 0.5369], ["N", 0.0, 0.0, 0.5369], ["N", 0.1667, 0.3333, 0.5369], ["N", 0.3333, 0.6667, 0.5369], ["N", 0.3333, 0.1667, 0.5369], ["N", 0.5, 0.5, 0.5369], ["N", 0.6667, 0.8333, 0.5369], ["N", 0.5, 0.0, 0.5369], ["N", 0.6667, 0.3333, 0.5369], ["N", 0.8333, 0.6667, 0.5369], ["N", 0.8333, 0.1667, 0.5369], ["Ga", 0.0, 0.5, 0.4946], ["Ga", 0.1667, 0.8333, 0.4946], ["Ga", 0.0, 0.0, 0.4946], ["Ga", 0.1667, 0.3333, 0.4946], ["Ga", 0.3333, 0.6667, 0.4946], ["Ga", 0.3333, 0.1667, 0.4946], ["Ga", 0.5, 0.5, 0.4946], ["Ga", 0.6667, 0.8333, 0.4946], ["Ga", 0.5, 0.0, 0.4946], ["Ga", 0.6667, 0.3333, 0.4946], ["Ga", 0.8333, 0.6667, 0.4946], ["Ga", 0.8333, 0.1667, 0.4946], ["N", 0.1667, 0.6667, 0.4808], ["N", 0.3333, 1.0, 0.4808], ["N", 0.1667, 0.1667, 0.4808], ["N", 0.3333, 0.5, 0.4808], ["N", 0.5, 0.8333, 0.4808], ["N", 0.5, 0.3333, 0.4808], ["N", 0.6667, 0.6667, 0.4808], ["N", 0.8333, 1.0, 0.4808], ["N", 0.6667, 0.1667, 0.4808], ["N", 0.8333, 0.5, 0.4808], ["N", 0.0, 0.8333, 0.4808], ["N", 1.0, 0.3333, 0.4808], ["Ga", 0.1667, 0.6667, 0.4384], ["Ga", 0.3333, 1.0, 0.4384], ["Ga", 0.1667, 0.1667, 0.4384], ["Ga", 0.3333, 0.5, 0.4384], ["Ga", 0.5, 0.8333, 0.4384], ["Ga", 0.5, 0.3333, 0.4384], ["Ga", 0.6667, 0.6667, 0.4384], ["Ga", 0.8333, 1.0, 0.4384], ["Ga", 0.6667, 0.1667, 0.4384], ["Ga", 0.8333, 0.5, 0.4384], ["Ga", 0.0, 0.8333, 0.4384], ["Ga", 1.0, 0.3333, 0.4384], ["N", 0.0, 0.5, 0.4246], ["N", 0.1667, 0.8333, 0.4246], ["N", 0.0, 0.0, 0.4246], ["N", 0.1667, 0.3333, 0.4246], ["N", 0.3333, 0.6667, 0.4246], ["N", 0.3333, 0.1667, 0.4246], ["N", 0.5, 0.5, 0.4246], ["N", 0.6667, 0.8333, 0.4246], ["N", 0.5, 0.0, 0.4246], ["N", 0.6667, 0.3333, 0.4246], ["N", 0.8333, 0.6667, 0.4246], ["N", 0.8333, 0.1667, 0.4246], ["Ga", 0.0, 0.5, 0.3822], ["Ga", 0.1667, 0.8333, 0.3822], ["Ga", 0.0, 0.0, 0.3822], ["Ga", 0.1667, 0.3333, 0.3822], ["Ga", 0.3333, 0.6667, 0.3822], ["Ga", 0.3333, 0.1667, 0.3822], ["Ga", 0.5, 0.5, 0.3822], ["Ga", 0.6667, 0.8333, 0.3822], ["Ga", 0.5, 0.0, 0.3822], ["Ga", 0.6667, 0.3333, 0.3822], ["Ga", 0.8333, 0.6667, 0.3822], ["Ga", 0.8333, 0.1667, 0.3822], ["N", 0.1667, 0.6667, 0.3684], ["N", 0.3333, 1.0, 0.3684], ["N", 0.1667, 0.1667, 0.3684], ["N", 0.3333, 0.5, 0.3684], ["N", 0.5, 0.8333, 0.3684], ["N", 0.5, 0.3333, 0.3684], ["N", 0.6667, 0.6667, 0.3684], ["N", 0.8333, 1.0, 0.3684], ["N", 0.6667, 0.1667, 0.3684], ["N", 0.8333, 0.5, 0.3684], ["N", 0.0, 0.8333, 0.3684], ["N", 1.0, 0.3333, 0.3684], ["H", 0.3333, 1.0, 0.3463], ["H", 0.1667, 0.1667, 0.3463], ["H", 0.3333, 0.5, 0.3463], ["H", 0.5, 0.8333, 0.3463], ["H", 0.6667, 0.6667, 0.3463], ["H", 0.6667, 0.1667, 0.3463], ["H", 0.8333, 0.5, 0.3463], ["H", 0.0, 0.8333, 0.3463], ["H", 1.0, 0.3333, 0.3463], ["Ga", 0.996, 0.4969, 0.0009], ["Ga", 0.1641, 0.8326, 0.9998], ["Ga", 0.9948, 0.9969, 0.9982], ["Ga", 0.1631, 0.3333, 0.0017], ["Ga", 0.33, 0.6637, 0.9991], ["Ga", 0.3287, 0.1657, 0.0023], ["Ga", 0.4974, 0.4993, 0.0006], ["Ga", 0.6641, 0.8319, 0.9998], ["Ga", 0.4948, 0.9992, 0.0004], ["Ga", 0.6613, 0.33, 1.0], ["Ga", 0.8321, 0.666, 0.9991], ["Ga", 0.8264, 0.1628, 0.0013], ["N", 0.1645, 0.6653, 0.0135], ["N", 0.3277, 0.9965, 0.0146], ["N", 0.1594, 0.1637, 0.0135], ["N", 0.3316, 0.4997, 0.0146], ["N", 0.4966, 0.831, 0.0133], ["N", 0.4967, 0.3342, 0.0146], ["N", 0.6669, 0.6668, 0.0134], ["N", 0.8301, 0.9967, 0.014], ["N", 0.6614, 0.1651, 0.015], ["N", 0.8292, 0.4983, 0.0132], ["N", 0.998, 0.8324, 0.0135], ["N", 0.9931, 0.3302, 0.0144], ["Ga", 0.1671, 0.6669, 0.0558], ["Ga", 0.3327, 0.9989, 0.0564], ["Ga", 0.165, 0.1657, 0.056], ["Ga", 0.3336, 0.5005, 0.0563], ["Ga", 0.4997, 0.8329, 0.0557], ["Ga", 0.5001, 0.334, 0.0564], ["Ga", 0.6672, 0.667, 0.0558], ["Ga", 0.8332, 0.9993, 0.0559], ["Ga", 0.666, 0.1666, 0.0564], ["Ga", 0.8326, 0.4999, 0.0558], ["Ga", 0.9999, 0.8335, 0.0556], ["Ga", 0.9988, 0.3328, 0.0564], ["N", 0.0, 0.5, 0.07], ["N", 0.1667, 0.8333, 0.07], ["N", 0.0, 0.0, 0.07], ["N", 0.1667, 0.3333, 0.07], ["N", 0.3333, 0.6667, 0.07], ["N", 0.3333, 0.1667, 0.07], ["N", 0.5, 0.5, 0.07], ["N", 0.6667, 0.8333, 0.07], ["N", 0.5, 0.0, 0.07], ["N", 0.6667, 0.3333, 0.07], ["N", 0.8333, 0.6667, 0.07], ["N", 0.8333, 0.1667, 0.07], ["Ga", 0.0, 0.5, 0.1124], ["Ga", 0.1667, 0.8333, 0.1124], ["Ga", 0.0, 0.0, 0.1124], ["Ga", 0.1667, 0.3333, 0.1124], ["Ga", 0.3333, 0.6667, 0.1124], ["Ga", 0.3333, 0.1667, 0.1124], ["Ga", 0.5, 0.5, 0.1124], ["Ga", 0.6667, 0.8333, 0.1124], ["Ga", 0.5, 0.0, 0.1124], ["Ga", 0.6667, 0.3333, 0.1124], ["Ga", 0.8333, 0.6667, 0.1124], ["Ga", 0.8333, 0.1667, 0.1124], ["N", 0.1667, 0.6667, 0.1262], ["N", 0.3333, 1.0, 0.1262], ["N", 0.1667, 0.1667, 0.1262], ["N", 0.3333, 0.5, 0.1262], ["N", 0.5, 0.8333, 0.1262], ["N", 0.5, 0.3333, 0.1262], ["N", 0.6667, 0.6667, 0.1262], ["N", 0.8333, 1.0, 0.1262], ["N", 0.6667, 0.1667, 0.1262], ["N", 0.8333, 0.5, 0.1262], ["N", 0.0, 0.8333, 0.1262], ["N", 1.0, 0.3333, 0.1262], ["Ga", 0.1667, 0.6667, 0.1686], ["Ga", 0.3333, 1.0, 0.1686], ["Ga", 0.1667, 0.1667, 0.1686], ["Ga", 0.3333, 0.5, 0.1686], ["Ga", 0.5, 0.8333, 0.1686], ["Ga", 0.5, 0.3333, 0.1686], ["Ga", 0.6667, 0.6667, 0.1686], ["Ga", 0.8333, 1.0, 0.1686], ["Ga", 0.6667, 0.1667, 0.1686], ["Ga", 0.8333, 0.5, 0.1686], ["Ga", 0.0, 0.8333, 0.1686], ["Ga", 1.0, 0.3333, 0.1686], ["N", 0.0, 0.5, 0.1824], ["N", 0.1667, 0.8333, 0.1824], ["N", 0.0, 0.0, 0.1824], ["N", 0.1667, 0.3333, 0.1824], ["N", 0.3333, 0.6667, 0.1824], ["N", 0.3333, 0.1667, 0.1824], ["N", 0.5, 0.5, 0.1824], ["N", 0.6667, 0.8333, 0.1824], ["N", 0.5, 0.0, 0.1824], ["N", 0.6667, 0.3333, 0.1824], ["N", 0.8333, 0.6667, 0.1824], ["N", 0.8333, 0.1667, 0.1824], ["Ga", 0.0, 0.5, 0.2247], ["Ga", 0.1667, 0.8333, 0.2247], ["Ga", 0.0, 0.0, 0.2247], ["Ga", 0.1667, 0.3333, 0.2247], ["Ga", 0.3333, 0.6667, 0.2247], ["Ga", 0.3333, 0.1667, 0.2247], ["Ga", 0.5, 0.5, 0.2247], ["Ga", 0.6667, 0.8333, 0.2247], ["Ga", 0.5, 0.0, 0.2247], ["Ga", 0.6667, 0.3333, 0.2247], ["Ga", 0.8333, 0.6667, 0.2247], ["Ga", 0.8333, 0.1667, 0.2247], ["N", 0.1667, 0.6667, 0.2386], ["N", 0.3333, 1.0, 0.2386], ["N", 0.1667, 0.1667, 0.2386], ["N", 0.3333, 0.5, 0.2386], ["N", 0.5, 0.8333, 0.2386], ["N", 0.5, 0.3333, 0.2386], ["N", 0.6667, 0.6667, 0.2386], ["N", 0.8333, 1.0, 0.2386], ["N", 0.6667, 0.1667, 0.2386], ["N", 0.8333, 0.5, 0.2386], ["N", 0.0, 0.8333, 0.2386], ["N", 1.0, 0.3333, 0.2386], ["H", 0.3333, 1.0, 0.2607], ["H", 0.1667, 0.1667, 0.2607], ["H", 0.3333, 0.5, 0.2607], ["H", 0.5, 0.8333, 0.2607], ["H", 0.6667, 0.6667, 0.2607], ["H", 0.6667, 0.1667, 0.2607], ["H", 0.8333, 0.5, 0.2607], ["H", 0.0, 0.8333, 0.2607], ["H", 1.0, 0.3333, 0.2607], ["O", 0.1895, 0.209, 0.8999], ["Ta", 0.1555, 0.4808, 0.9345], ["O", 0.239, 0.0583, 0.7019], ["Hf", 0.8388, 0.8326, 0.9313], ["N", 0.8371, 0.1751, 0.6507], ["O", 0.7273, 0.1797, 0.7399], ["O", 0.5662, 0.5276, 0.6973], ["Ta", 0.5594, 0.0723, 0.7192], ["O", 0.9227, 0.4717, 0.7526], ["O", 0.6252, 0.9945, 0.8653], ["Ta", 0.3304, 0.0074, 0.6711], ["O", 0.5019, 0.3272, 0.914], ["O", 0.4263, 0.7035, 0.8538], ["N", 0.4966, 0.0094, 0.9597], ["O", 0.1433, 0.8118, 0.959], ["O", 0.8481, 0.5185, 0.6968], ["O", 0.7925, 0.1282, 0.9626], ["Ta", 0.9927, 0.1428, 0.9002], ["N", 0.2019, 0.3366, 0.6478], ["Ta", 0.8218, 0.0138, 0.6682], ["Hf", 0.4898, 0.8332, 0.6701], ["Hf", 0.7057, 0.5287, 0.6675], ["O", 0.8265, 0.687, 0.6447], ["O", 0.633, 0.1352, 0.9117], ["O", 0.3084, 0.1548, 0.649], ["Ta", 0.2979, 0.411, 0.7663], ["N", 0.6341, 0.6765, 0.9053], ["Ta", 0.2676, 0.0887, 0.7462], ["Ta", 0.6194, 0.6739, 0.7265], ["O", 0.1159, 0.616, 0.9128], ["Ta", 0.6457, 0.0093, 0.9387], ["Ta", 0.3524, 0.2136, 0.8837], ["O", 0.2799, 0.3298, 0.6985], ["O", 0.9797, 0.0903, 0.6985], ["O", 0.9156, 0.2476, 0.785], ["Ta", 0.5883, 0.8181, 0.8747], ["Hf", 0.2543, 0.6177, 0.8266], ["O", 0.4606, 0.5702, 0.7497], ["O", 0.9439, 0.3279, 0.7046], ["O", 0.9785, 0.0851, 0.816], ["O", 0.3078, 0.5445, 0.7944], ["N", 0.71, 0.367, 0.6486], ["O", 0.7848, 0.6164, 0.8573], ["O", 0.384, 0.8988, 0.6972], ["O", 0.9733, 0.9456, 0.8945], ["O", 0.7341, 0.3785, 0.884], ["Ta", 0.1707, 0.1905, 0.672], ["O", 0.1907, 0.8709, 0.649], ["O", 0.7589, 0.8422, 0.8552], ["O", 0.0296, 0.7239, 0.769], ["O", 0.3208, 0.5218, 0.9132], ["O", 0.2963, 0.8, 0.8048], ["Ta", 0.4755, 0.1661, 0.9408], ["O", 0.0053, 0.513, 0.9602], ["O", 0.244, 0.2857, 0.8009], ["N", 0.735, 0.6056, 0.7432], ["O", 0.5043, 0.5333, 0.9613], ["O", 0.99, 0.8084, 0.7179], ["O", 0.4639, 0.399, 0.8655], ["O", 0.4902, 0.1696, 0.8594], ["Ta", 0.1549, 0.105, 0.8139], ["O", 0.5164, 0.8308, 0.9128], ["Ta", 0.8718, 0.3659, 0.6682], ["O", 0.6307, 0.3092, 0.9612], ["O", 0.0695, 0.0444, 0.7501], ["O", 0.0693, 0.6298, 0.8266], ["O", 0.0326, 0.864, 0.8318], ["Ta", 0.6583, 0.196, 0.8702], ["O", 0.3463, 0.0718, 0.9075], ["O", 0.1019, 0.4096, 0.8343], ["O", 0.3337, 0.1562, 0.9632], ["O", 0.2158, 0.0044, 0.7887], ["O", 0.4682, 0.6866, 0.6986], ["Ta", 0.9289, 0.3144, 0.7452], ["O", 0.5182, 0.5002, 0.6447], ["O", 0.8484, 0.6738, 0.9584], ["O", 0.326, 0.6495, 0.9588], ["O", 0.2302, 0.123, 0.8496], ["O", 0.1306, 0.3659, 0.7482], ["O", 0.1563, 0.3653, 0.9635], ["O", 0.4699, 0.9871, 0.6458], ["Ta", 0.4864, 0.6471, 0.9344], ["O", 0.9203, 0.7162, 0.9063], ["O", 0.6569, 0.9922, 0.6947], ["O", 0.7841, 0.2432, 0.8376], ["Hf", 0.3844, 0.5034, 0.6729], ["O", 0.5264, 0.1715, 0.6928], ["O", 0.6663, 0.8701, 0.6453], ["Ta", 0.946, 0.2439, 0.825], ["Ta", 0.901, 0.6209, 0.734], ["O", 0.9431, 0.1605, 0.8644], ["O", 0.8043, 0.9992, 0.9146], ["Ta", 0.0135, 0.6688, 0.937], ["O", 0.3668, 0.658, 0.6468], ["O", 0.0172, 0.3148, 0.9148], ["O", 0.6527, 0.8257, 0.9579], ["O", 0.418, 0.0409, 0.7461], ["O", 0.7713, 0.8269, 0.6949], ["O", 0.9919, 0.0302, 0.6475], ["O", 0.9646, 0.9685, 0.9591], ["Hf", 0.6357, 0.4934, 0.8874], ["Ta", 0.1212, 0.7849, 0.8038], ["N", 0.3536, 0.2721, 0.753], ["Ta", 0.9174, 0.9272, 0.7253], ["Ta", 0.9008, 0.8023, 0.8636], ["N", 0.0186, 0.4878, 0.6472], ["O", 0.7543, 0.8586, 0.7478]]}, "structure_after_r2scan": {"lattice_angstrom": [[9.567, 5.524, 0.0], [-9.567, 5.524, 0.0], [0.0, 0.0, 46.226]], "sites_fractional": [["Ga", 0.0041, 0.5017, 0.6082], ["Ga", 0.1692, 0.8354, 0.6079], ["Ga", 0.0017, 0.0032, 0.6064], ["Ga", 0.1686, 0.3346, 0.6081], ["Ga", 0.3354, 0.6632, 0.6067], ["Ga", 0.3338, 0.1691, 0.6066], ["Ga", 0.504, 0.5003, 0.605], ["Ga", 0.6696, 0.8364, 0.6047], ["Ga", 0.5014, 0.0029, 0.6051], ["Ga", 0.6754, 0.3377, 0.6088], ["Ga", 0.8374, 0.6688, 0.606], ["Ga", 0.8378, 0.171, 0.6081], ["N", 0.172, 0.6709, 0.5941], ["N", 0.3339, 0.0027, 0.5931], ["N", 0.1688, 0.168, 0.5929], ["N", 0.3359, 0.4992, 0.5926], ["N", 0.5001, 0.8339, 0.5929], ["N", 0.5039, 0.3319, 0.5936], ["N", 0.6689, 0.6696, 0.5924], ["N", 0.836, 0.0034, 0.5926], ["N", 0.6698, 0.1685, 0.5935], ["N", 0.8391, 0.5035, 0.5924], ["N", 0.005, 0.8377, 0.5937], ["N", 0.0041, 0.3341, 0.5929], ["Ga", 0.1668, 0.6669, 0.5514], ["Ga", 0.3328, 0.0003, 0.5508], ["Ga", 0.167, 0.1674, 0.5509], ["Ga", 0.3329, 0.4994, 0.5507], ["Ga", 0.4995, 0.8331, 0.5506], ["Ga", 0.501, 0.3325, 0.5511], ["Ga", 0.6672, 0.667, 0.5504], ["Ga", 0.8342, 0.0015, 0.5506], ["Ga", 0.6679, 0.1678, 0.5512], ["Ga", 0.8342, 0.5, 0.551], ["Ga", 0.0009, 0.834, 0.5511], ["Ga", 0.0007, 0.3334, 0.5512], ["N", 0.0, 0.5, 0.5369], ["N", 0.1667, 0.8333, 0.5369], ["N", 0.0, 0.0, 0.5369], ["N", 0.1667, 0.3333, 0.5369], ["N", 0.3333, 0.6667, 0.5369], ["N", 0.3333, 0.1667, 0.5369], ["N", 0.5, 0.5, 0.5369], ["N", 0.6667, 0.8333, 0.5369], ["N", 0.5, 0.0, 0.5369], ["N", 0.6667, 0.3333, 0.5369], ["N", 0.8333, 0.6667, 0.5369], ["N", 0.8333, 0.1667, 0.5369], ["Ga", 0.0, 0.5, 0.4946], ["Ga", 0.1667, 0.8333, 0.4946], ["Ga", 0.0, 0.0, 0.4946], ["Ga", 0.1667, 0.3333, 0.4946], ["Ga", 0.3333, 0.6667, 0.4946], ["Ga", 0.3333, 0.1667, 0.4946], ["Ga", 0.5, 0.5, 0.4946], ["Ga", 0.6667, 0.8333, 0.4946], ["Ga", 0.5, 0.0, 0.4946], ["Ga", 0.6667, 0.3333, 0.4946], ["Ga", 0.8333, 0.6667, 0.4946], ["Ga", 0.8333, 0.1667, 0.4946], ["N", 0.1667, 0.6667, 0.4808], ["N", 0.3333, 1.0, 0.4808], ["N", 0.1667, 0.1667, 0.4808], ["N", 0.3333, 0.5, 0.4808], ["N", 0.5, 0.8333, 0.4808], ["N", 0.5, 0.3333, 0.4808], ["N", 0.6667, 0.6667, 0.4808], ["N", 0.8333, 1.0, 0.4808], ["N", 0.6667, 0.1667, 0.4808], ["N", 0.8333, 0.5, 0.4808], ["N", 0.0, 0.8333, 0.4808], ["N", 1.0, 0.3333, 0.4808], ["Ga", 0.1667, 0.6667, 0.4384], ["Ga", 0.3333, 1.0, 0.4384], ["Ga", 0.1667, 0.1667, 0.4384], ["Ga", 0.3333, 0.5, 0.4384], ["Ga", 0.5, 0.8333, 0.4384], ["Ga", 0.5, 0.3333, 0.4384], ["Ga", 0.6667, 0.6667, 0.4384], ["Ga", 0.8333, 1.0, 0.4384], ["Ga", 0.6667, 0.1667, 0.4384], ["Ga", 0.8333, 0.5, 0.4384], ["Ga", 0.0, 0.8333, 0.4384], ["Ga", 1.0, 0.3333, 0.4384], ["N", 0.0, 0.5, 0.4246], ["N", 0.1667, 0.8333, 0.4246], ["N", 0.0, 0.0, 0.4246], ["N", 0.1667, 0.3333, 0.4246], ["N", 0.3333, 0.6667, 0.4246], ["N", 0.3333, 0.1667, 0.4246], ["N", 0.5, 0.5, 0.4246], ["N", 0.6667, 0.8333, 0.4246], ["N", 0.5, 0.0, 0.4246], ["N", 0.6667, 0.3333, 0.4246], ["N", 0.8333, 0.6667, 0.4246], ["N", 0.8333, 0.1667, 0.4246], ["Ga", 0.0, 0.5, 0.3822], ["Ga", 0.1667, 0.8333, 0.3822], ["Ga", 0.0, 0.0, 0.3822], ["Ga", 0.1667, 0.3333, 0.3822], ["Ga", 0.3333, 0.6667, 0.3822], ["Ga", 0.3333, 0.1667, 0.3822], ["Ga", 0.5, 0.5, 0.3822], ["Ga", 0.6667, 0.8333, 0.3822], ["Ga", 0.5, 0.0, 0.3822], ["Ga", 0.6667, 0.3333, 0.3822], ["Ga", 0.8333, 0.6667, 0.3822], ["Ga", 0.8333, 0.1667, 0.3822], ["N", 0.1667, 0.6667, 0.3684], ["N", 0.3333, 1.0, 0.3684], ["N", 0.1667, 0.1667, 0.3684], ["N", 0.3333, 0.5, 0.3684], ["N", 0.5, 0.8333, 0.3684], ["N", 0.5, 0.3333, 0.3684], ["N", 0.6667, 0.6667, 0.3684], ["N", 0.8333, 1.0, 0.3684], ["N", 0.6667, 0.1667, 0.3684], ["N", 0.8333, 0.5, 0.3684], ["N", 0.0, 0.8333, 0.3684], ["N", 1.0, 0.3333, 0.3684], ["H", 0.3333, 1.0, 0.3463], ["H", 0.1667, 0.1667, 0.3463], ["H", 0.3333, 0.5, 0.3463], ["H", 0.5, 0.8333, 0.3463], ["H", 0.6667, 0.6667, 0.3463], ["H", 0.6667, 0.1667, 0.3463], ["H", 0.8333, 0.5, 0.3463], ["H", 0.0, 0.8333, 0.3463], ["H", 1.0, 0.3333, 0.3463], ["Ga", 0.9967, 0.4971, 0.0011], ["Ga", 0.1652, 0.8329, 0.9999], ["Ga", 0.9955, 0.9968, 0.998], ["Ga", 0.1643, 0.3339, 0.0018], ["Ga", 0.3311, 0.6638, 0.9992], ["Ga", 0.3299, 0.1657, 0.0022], ["Ga", 0.4984, 0.4997, 0.0007], ["Ga", 0.6651, 0.8321, 0.9999], ["Ga", 0.4964, 0.9995, 0.0002], ["Ga", 0.6617, 0.3297, 0.9998], ["Ga", 0.8332, 0.6661, 0.999], ["Ga", 0.8272, 0.1628, 0.0012], ["N", 0.1656, 0.6654, 0.0135], ["N", 0.3292, 0.9968, 0.0145], ["N", 0.1606, 0.1639, 0.0133], ["N", 0.3328, 0.5003, 0.0147], ["N", 0.4977, 0.8312, 0.0132], ["N", 0.4975, 0.3342, 0.0144], ["N", 0.6681, 0.6673, 0.0134], ["N", 0.8311, 0.9969, 0.0139], ["N", 0.6627, 0.1654, 0.0149], ["N", 0.8298, 0.4983, 0.0131], ["N", 0.999, 0.8327, 0.0134], ["N", 0.994, 0.3304, 0.0143], ["Ga", 0.1672, 0.667, 0.0559], ["Ga", 0.3329, 0.999, 0.0564], ["Ga", 0.1651, 0.1657, 0.0559], ["Ga", 0.3338, 0.5007, 0.0564], ["Ga", 0.4998, 0.833, 0.0557], ["Ga", 0.5002, 0.3339, 0.0563], ["Ga", 0.6674, 0.6672, 0.0558], ["Ga", 0.8333, 0.9993, 0.0559], ["Ga", 0.6661, 0.1666, 0.0564], ["Ga", 0.8324, 0.4998, 0.0558], ["Ga", 0.9999, 0.8335, 0.0556], ["Ga", 0.9987, 0.3328, 0.0564], ["N", 0.0, 0.5, 0.07], ["N", 0.1667, 0.8333, 0.07], ["N", 0.0, 0.0, 0.07], ["N", 0.1667, 0.3333, 0.07], ["N", 0.3333, 0.6667, 0.07], ["N", 0.3333, 0.1667, 0.07], ["N", 0.5, 0.5, 0.07], ["N", 0.6667, 0.8333, 0.07], ["N", 0.5, 0.0, 0.07], ["N", 0.6667, 0.3333, 0.07], ["N", 0.8333, 0.6667, 0.07], ["N", 0.8333, 0.1667, 0.07], ["Ga", 0.0, 0.5, 0.1124], ["Ga", 0.1667, 0.8333, 0.1124], ["Ga", 0.0, 0.0, 0.1124], ["Ga", 0.1667, 0.3333, 0.1124], ["Ga", 0.3333, 0.6667, 0.1124], ["Ga", 0.3333, 0.1667, 0.1124], ["Ga", 0.5, 0.5, 0.1124], ["Ga", 0.6667, 0.8333, 0.1124], ["Ga", 0.5, 0.0, 0.1124], ["Ga", 0.6667, 0.3333, 0.1124], ["Ga", 0.8333, 0.6667, 0.1124], ["Ga", 0.8333, 0.1667, 0.1124], ["N", 0.1667, 0.6667, 0.1262], ["N", 0.3333, 1.0, 0.1262], ["N", 0.1667, 0.1667, 0.1262], ["N", 0.3333, 0.5, 0.1262], ["N", 0.5, 0.8333, 0.1262], ["N", 0.5, 0.3333, 0.1262], ["N", 0.6667, 0.6667, 0.1262], ["N", 0.8333, 1.0, 0.1262], ["N", 0.6667, 0.1667, 0.1262], ["N", 0.8333, 0.5, 0.1262], ["N", 0.0, 0.8333, 0.1262], ["N", 1.0, 0.3333, 0.1262], ["Ga", 0.1667, 0.6667, 0.1686], ["Ga", 0.3333, 1.0, 0.1686], ["Ga", 0.1667, 0.1667, 0.1686], ["Ga", 0.3333, 0.5, 0.1686], ["Ga", 0.5, 0.8333, 0.1686], ["Ga", 0.5, 0.3333, 0.1686], ["Ga", 0.6667, 0.6667, 0.1686], ["Ga", 0.8333, 1.0, 0.1686], ["Ga", 0.6667, 0.1667, 0.1686], ["Ga", 0.8333, 0.5, 0.1686], ["Ga", 0.0, 0.8333, 0.1686], ["Ga", 1.0, 0.3333, 0.1686], ["N", 0.0, 0.5, 0.1824], ["N", 0.1667, 0.8333, 0.1824], ["N", 0.0, 0.0, 0.1824], ["N", 0.1667, 0.3333, 0.1824], ["N", 0.3333, 0.6667, 0.1824], ["N", 0.3333, 0.1667, 0.1824], ["N", 0.5, 0.5, 0.1824], ["N", 0.6667, 0.8333, 0.1824], ["N", 0.5, 0.0, 0.1824], ["N", 0.6667, 0.3333, 0.1824], ["N", 0.8333, 0.6667, 0.1824], ["N", 0.8333, 0.1667, 0.1824], ["Ga", 0.0, 0.5, 0.2247], ["Ga", 0.1667, 0.8333, 0.2247], ["Ga", 0.0, 0.0, 0.2247], ["Ga", 0.1667, 0.3333, 0.2247], ["Ga", 0.3333, 0.6667, 0.2247], ["Ga", 0.3333, 0.1667, 0.2247], ["Ga", 0.5, 0.5, 0.2247], ["Ga", 0.6667, 0.8333, 0.2247], ["Ga", 0.5, 0.0, 0.2247], ["Ga", 0.6667, 0.3333, 0.2247], ["Ga", 0.8333, 0.6667, 0.2247], ["Ga", 0.8333, 0.1667, 0.2247], ["N", 0.1667, 0.6667, 0.2386], ["N", 0.3333, 1.0, 0.2386], ["N", 0.1667, 0.1667, 0.2386], ["N", 0.3333, 0.5, 0.2386], ["N", 0.5, 0.8333, 0.2386], ["N", 0.5, 0.3333, 0.2386], ["N", 0.6667, 0.6667, 0.2386], ["N", 0.8333, 1.0, 0.2386], ["N", 0.6667, 0.1667, 0.2386], ["N", 0.8333, 0.5, 0.2386], ["N", 0.0, 0.8333, 0.2386], ["N", 1.0, 0.3333, 0.2386], ["H", 0.3333, 1.0, 0.2607], ["H", 0.1667, 0.1667, 0.2607], ["H", 0.3333, 0.5, 0.2607], ["H", 0.5, 0.8333, 0.2607], ["H", 0.6667, 0.6667, 0.2607], ["H", 0.6667, 0.1667, 0.2607], ["H", 0.8333, 0.5, 0.2607], ["H", 0.0, 0.8333, 0.2607], ["H", 1.0, 0.3333, 0.2607], ["O", 0.1944, 0.2099, 0.8998], ["Ta", 0.1584, 0.4806, 0.9345], ["O", 0.2389, 0.0536, 0.7009], ["Hf", 0.8418, 0.8315, 0.931], ["N", 0.8394, 0.1718, 0.6499], ["O", 0.7198, 0.1692, 0.7406], ["O", 0.5668, 0.5221, 0.6987], ["Ta", 0.5533, 0.0593, 0.7197], ["O", 0.917, 0.4603, 0.7514], ["O", 0.627, 0.9894, 0.865], ["Ta", 0.3286, 0.9993, 0.6709], ["O", 0.5048, 0.3254, 0.9139], ["O", 0.4286, 0.6975, 0.8535], ["N", 0.4978, 0.0066, 0.9594], ["O", 0.1455, 0.812, 0.9592], ["O", 0.8449, 0.5071, 0.697], ["O", 0.7934, 0.1263, 0.9625], ["Ta", 0.9977, 0.1423, 0.901], ["N", 0.2038, 0.331, 0.6481], ["Ta", 0.8304, 0.0147, 0.6693], ["Hf", 0.4966, 0.8336, 0.6689], ["Hf", 0.7045, 0.5202, 0.6682], ["O", 0.8261, 0.6747, 0.6448], ["O", 0.6334, 0.1309, 0.9114], ["O", 0.3089, 0.1473, 0.6487], ["Ta", 0.2853, 0.3908, 0.767], ["N", 0.6364, 0.6749, 0.9053], ["Ta", 0.2532, 0.067, 0.7457], ["Ta", 0.5981, 0.6653, 0.7267], ["O", 0.1208, 0.6173, 0.9132], ["Ta", 0.6479, 0.0065, 0.9385], ["Ta", 0.3562, 0.2126, 0.8833], ["O", 0.2831, 0.3247, 0.6984], ["O", 0.9834, 0.0776, 0.6986], ["O", 0.9176, 0.2391, 0.7847], ["Ta", 0.5904, 0.8136, 0.8745], ["Hf", 0.2567, 0.6102, 0.8265], ["O", 0.4616, 0.5492, 0.7519], ["O", 0.9368, 0.312, 0.7043], ["O", 0.9652, 0.0675, 0.8177], ["O", 0.3049, 0.5298, 0.7947], ["N", 0.7049, 0.3564, 0.649], ["O", 0.789, 0.6122, 0.8571], ["O", 0.3839, 0.8903, 0.6964], ["O", 0.9761, 0.944, 0.8943], ["O", 0.735, 0.3724, 0.8835], ["Ta", 0.1698, 0.1817, 0.673], ["O", 0.1909, 0.8633, 0.6485], ["O", 0.7605, 0.8359, 0.8554], ["O", 0.0422, 0.7138, 0.7678], ["O", 0.3225, 0.5185, 0.9134], ["O", 0.3013, 0.7869, 0.8021], ["Ta", 0.4778, 0.1641, 0.9406], ["O", 0.0064, 0.5123, 0.9604], ["O", 0.2201, 0.2626, 0.8001], ["N", 0.7767, 0.6604, 0.7387], ["O", 0.506, 0.5316, 0.9613], ["O", 0.0172, 0.799, 0.7131], ["O", 0.4705, 0.3974, 0.8649], ["O", 0.4903, 0.1634, 0.8588], ["Ta", 0.1402, 0.0832, 0.8153], ["O", 0.5186, 0.8273, 0.9126], ["Ta", 0.8689, 0.3562, 0.6679], ["O", 0.6335, 0.3076, 0.9609], ["O", 0.0513, 0.007, 0.749], ["O", 0.0798, 0.6351, 0.8285], ["O", 0.0344, 0.86, 0.8312], ["Ta", 0.6583, 0.1902, 0.8697], ["O", 0.3489, 0.0707, 0.9072], ["O", 0.0981, 0.4052, 0.8336], ["O", 0.3366, 0.1544, 0.963], ["O", 0.212, 0.9931, 0.7893], ["O", 0.4686, 0.6836, 0.699], ["Ta", 0.9211, 0.3016, 0.745], ["O", 0.5192, 0.4942, 0.6451], ["O", 0.8506, 0.6727, 0.9583], ["O", 0.3289, 0.65, 0.9588], ["O", 0.2301, 0.1205, 0.8498], ["O", 0.127, 0.3592, 0.7474], ["O", 0.1599, 0.3655, 0.9635], ["O", 0.4713, 0.9826, 0.6454], ["Ta", 0.4882, 0.6452, 0.9346], ["O", 0.9222, 0.7137, 0.906], ["O", 0.6586, 0.9865, 0.6944], ["O", 0.7822, 0.2348, 0.8366], ["Hf", 0.3818, 0.495, 0.6723], ["O", 0.5256, 0.1622, 0.6935], ["O", 0.6723, 0.8711, 0.6449], ["Ta", 0.945, 0.2359, 0.8249], ["Ta", 0.9193, 0.6238, 0.7317], ["O", 0.9501, 0.1649, 0.8654], ["O", 0.8063, 0.9974, 0.9143], ["Ta", 0.0167, 0.6681, 0.9374], ["O", 0.3709, 0.6545, 0.6467], ["O", 0.0199, 0.3144, 0.9153], ["O", 0.6528, 0.825, 0.9581], ["O", 0.4066, 0.0237, 0.7457], ["O", 0.7846, 0.8259, 0.6908], ["O", 0.9948, 0.028, 0.6466], ["O", 0.9661, 0.9681, 0.9588], ["Hf", 0.6401, 0.4906, 0.8873], ["Ta", 0.1313, 0.7811, 0.8027], ["N", 0.3362, 0.2501, 0.7527], ["Ta", 0.8981, 0.8801, 0.7249], ["Ta", 0.9038, 0.7978, 0.8637], ["N", 0.0164, 0.4822, 0.6476], ["O", 0.723, 0.8519, 0.7426]]}, "definitions": "The barrier for holes is the channel's valence edge less the insulator's, and that for electrons is the insulator's conduction edge less the channel's. By our own rule, the glass's valence edge passes over one filled level for every 20 anions, which in oxides usually puts it 0.2 to 0.7 eV under the highest, and with nitrogen can put it further. Its conduction edge passes over up to as many empty levels that are spread over fewer than ten atoms.", "run_times": ["r²SCAN and HSE06 on the channel's crystal (4 atoms): 11 s on 16 vCPUs (Intel Xeon).", "melt, quench and vibrations of the glass with PET-MAD, 6 runs (99 atoms): 874 to 940 s each on 4 vCPUs (Intel Xeon).", "r²SCAN relaxation of the glass in the DFT code, 6 runs (99 atoms): 133 to 1,050 s each on 16 vCPUs (AMD EPYC, Intel Xeon).", "levels of the glass in the DFT code, once with HSE06 and twice with dielectric-dependent PBE0, 6 runs (99 atoms): 275 to 479 s each on 16 vCPUs (AMD EPYC, Intel Xeon).", "melt and quench of the insulator on the channel with PET-MAD, 10 runs (275 atoms): 544 to 1,701 s each on 16 vCPUs (AMD EPYC, Intel Xeon).", "r²SCAN relaxation of the stack in the DFT code, 10 runs (365 atoms): 399 to 1,304 s each on 16 vCPUs (Intel Xeon)."]}